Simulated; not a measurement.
{"formula": "V3C2", "space_group": "P2_1/m", "property": "Bader charges", "method": {"name": "r²SCAN, with Bader's analysis of the density", "program": "our DFT code", "known_error": "In our tests on over 100 crystals, our DFT code's and VASP's mean charges of an element differed by 0.01 e in the median, and by about 0.3 e at most, in perchlorates, where our DFT code's match a calculation with all the electrons."}, "notes": ["Sites are numbered by element in the order of the structure's list, and are given only where an element's atoms differ by 0.05 e or more.", "A Bader charge is not an oxidation state: in a salt it's usually smaller, and in an alloy it also counts how the atoms share the space.", "Our own script averages the atoms' charges, and gives any maximum of the density on a bond between two like atoms of a non-metal or metalloid to those atoms.", "Electrons between the atoms, as in an electride, count as an atom's unless the density has a maximum there."], "caution": "The crystal's structure or ground state is in some doubt; see the notes after the results.", "structure": {"cell": {"a": 4.991, "b": 2.92, "c": 7.155, "beta": 101.49}, "sites": [["V", "2e", 0.0267, 0.25, 0.3323], ["V", "2e", 0.2614, 0.25, 0.001], ["V", "2e", 0.4504, 0.25, 0.657], ["C", "2e", 0.639, 0.25, 0.1569], ["C", "2e", 0.7628, 0.25, 0.5196]], "relaxed_in": "r²SCAN", "starting_structure": "a calculated one from the Alexandria database"}, "values": {"mean_charges_e": {"V": 1.18, "C": -1.77}, "charges_of_unlike_sites_e": {"V1": 1.16, "V2": 1.0, "V3": 1.37, "C1": -1.82, "C2": -1.71}, "mean_basin_volumes_Å3": {"V": 9.9, "C": 10.7}}, "ground_state": {"method": "r²SCAN", "program": "our DFT code", "energy_above_hull_meV_per_atom": 89, "magnetic_order": "none"}, "notes_on_the_results": {"notes": ["The remaining notes are on the crystal's structure and ground state.", "Another structure of this formula, one built by analogy with a form of Cr₃C₂, in space group Cmcm, lies 62 meV per atom below the crystal."]}, "run_times": {"this_property": ["Our DFT code, r²SCAN single point with Bader charges (10 atoms, 880 k-points): 15 s on 16 vCPUs (AMD EPYC)."]}}